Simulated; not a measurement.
{"formula": "ScCo6Ge6", "space_group": "P-62m", "property": "vacancy", "of": {"defect": "Co vacancy", "charge": 0}, "method": {"name": "r²SCAN supercell, relaxed in a fixed cell", "program": "dft", "known_error": "In 25 pure metals the vacancy's energy was 0.3 eV from the measured one on average and up to 1.1 eV off; no alloy or metallic compound was checked, and of magnetic compounds only two oxides, whose O vacancies were 0.3 and 0.9 eV too high."}, "notes": ["The remaining notes are on the crystal's structure and ground state.", "r²SCAN puts the magnetic metals Cr, Fe and Co too low in energy beside many of their compounds, so one that has been made can seem unstable, most of all where that element is among its competing phases."], "caution": "The crystal's structure or ground state is in some doubt; see the notes after the results.", "values": {"formation_energy_with_its_atom_put_in_its_element_eV": null, "element_as": null, "change_of_net_moment_muB": null}, "structure": {"cell": {"a": 5.004, "c": 7.693}, "sites": [["Sc", "1a", 0, 0, 0], ["Co", "6i", 0.4746, 0, 0.2495], ["Ge", "2c", "1/3", "2/3", 0], ["Ge", "2d", "1/3", "2/3", 0.5], ["Ge", "2e", 0, 0, 0.3407]], "relaxed_in": "r²SCAN", "starting_structure": "a calculated one from the Materials Project"}, "ground_state": {"method": "r²SCAN", "program": "dft", "energy_above_hull_meV_per_atom": 31, "magnetic_order": "antiferromagnetic"}, "notes_on_the_results": {"notes": ["Its energy isn't settled. The crystal itself has a lower form, into which the defect lets it relax. With the atom put back, the supercell of 104 atoms relaxes to 4 meV per atom under the crystal, or 0.40 eV in all. There Co has moved furthest, by 0.28 Å, and to within 0.1 Å the space group is P-31m. In a metal, so small a gain may come from the sampling of k-points. In a supercell of 104 atoms that repeats every 11.6 Å, the calculation gave 0.91 eV for the vacancy on Co, against ferromagnetic fcc Co (space group Fm-3m, lower in r²SCAN than its usual form). The vacancy is set against the supercell relaxed without it, which lies 0.40 eV under the undistorted crystal. The cell's net moment changed by 2.70 μB. A lone vacancy's energy in this crystal may be very different, so nothing here counts as a value. A learned potential (PET-OMat) gave DFT its first guess.", "The remaining notes are on the crystal's structure and ground state.", "The crystal's relaxation began in space group P6/mmm with 13 atoms in the primitive cell, and didn't keep that symmetry.", "DFT often gives a metal weak moments that the real one lacks, so this one's may not be real."]}, "run_times": {"this_property": ["The learned potential PET-OMat, relaxations of a supercell with a vacancy (103 atoms, 2 defect positions): 49 s on 16 vCPUs (Intel Xeon).", "r²SCAN relaxation in a fixed cell, 4 runs (16 k-points, spin-polarised): from 14 min (104 atoms, 6 steps) to 2.0 h (103 atoms, 10 steps) on 16 vCPUs (Intel Xeon), summing to 3.0 h.", "r²SCAN single point, 6 runs (spin-polarised): from 2.3 min (26 atoms, 64 k-points) to 30 min (103 atoms, 16 k-points) on 16 vCPUs (Intel Xeon), summing to 83 min.", "r²SCAN single point, 4 runs (5×5×5 k-mesh, spin-polarised): from 28 min (104 atoms) to 85 min (103 atoms) on 32 vCPUs (Intel Xeon), summing to 3.1 h.", "r²SCAN relaxation in a fixed cell, with its SCF unconverged, 2 runs (103 atoms, 16 k-points, spin-polarised): 3.1 to 7.3 h each on 16 vCPUs (Intel Xeon).", "r²SCAN relaxation in a fixed cell, out of memory (103 atoms, 16 k-points, spin-polarised): 4 s on 32 vCPUs (Intel Xeon).", "Together these used 336 vCPU-hours.", "Its runs, timed or not, include those on the perfect crystal, but not any shared ones behind its element's energy."]}}